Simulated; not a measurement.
{"formula": "IrTe6Br3", "space_group": "R-3c", "property": "refractive index and optical absorption", "method": {"name": "r²SCAN+rVV10 by independent particles, moved to HSE06's gap, without excitons, local fields, phonons or spin–orbit coupling", "program": "dft", "known_error": "In our tests on 54 crystals with direct gaps over 1.2 eV, it missed the refractive index measured below the gap by 3% on average, while Abbe numbers were about a quarter too high, and absorption near the edge was often only half the measured."}, "notes": ["Local fields would lower the index and the absorption most for light polarised perpendicular to its chains. If p, d or f levels of Ir and Te form a band edge, spin–orbit coupling mixes them, which can shrink the spread between polarisations.", "The onsets share the error of HSE06's gap. In our tests on nine compounds of Pd, Pt or Ir without moments, none an oxide, fluoride or chloride, HSE06 missed the measured gap by 0.3 eV on average, either way.", "Coordinates of k are in the reciprocal axes of the conventional cell.", "The remaining notes are on the crystal's structure and ground state.", "In our tests on compounds of Rh, Ir, Pd, Pt or Au with oxygen or a halogen, the gap in r²SCAN+rVV10 was typically 30 to 50% narrower than HSE06's, which may itself be too wide.", "With spin–orbit coupling a gap in r²SCAN+rVV10 is usually too narrow, so it needn't be nearer the real one than the gap without."], "caution": "Some of these results are doubtful; see the notes after them.", "structure": {"cell": {"a": 14.773, "c": 9.832}, "sites": [["Ir", "6a", 0, 0, 0.25], ["Te", "36f", 0.0746, 0.1715, 0.0951], ["Br", "18e", 0.7296, 0, 0.25]], "relaxed_in": "r²SCAN+rVV10", "starting_structure": "a calculated one from the Materials Project"}, "values": {"refractive_index_at_long_wavelengths": 3.35, "electronic_permittivity": 11.2, "refractive_index_at_589_nm": 4.46, "refractive_index_at_589_nm_by_polarisation": {"across c": 4.35, "along c": 4.66}, "birefringence_at_long_wavelengths": 0.315, "birefringence_at_589_nm": 0.305, "abbe_number": null, "onset_of_direct_absorption_at_1_per_μm_eV": 1.81, "onset_above_band_gap_eV": 0.15, "onset_of_direct_absorption_at_10_per_μm_eV": 2.11, "direct_absorption_at_589_nm_per_μm": 9.9, "efficiency_of_an_ideal_solar_cell_0.5_μm_thick_by_direct_absorption_percent": 24.0}, "ground_state": {"method": "r²SCAN+rVV10", "program": "dft", "energy_above_hull_meV_per_atom": 0, "magnetic_order": "none"}, "notes_on_the_results": {"notes": ["Every transition is moved up by 0.39 eV, which makes the least direct gap 1.81 eV, as in HSE06. The band gap in HSE06 is 1.67 eV, and without phonons nothing is absorbed between the two.", "The transition across r²SCAN+rVV10's least direct gap, at the zone-boundary point k = (0.5, 0.5, 0), is allowed: its Kane energy 2|p|²/m is 1.69 eV, as a mean over polarisations (0.32 across c and 4.4 along c).", "Some polarisation reaches 1 per μm at 1.81 eV, and at 1.90 eV all of them do, a spread of 0.09 eV. By axis, it is first reached at 1.90 eV across c and 1.81 eV along c.", "Up to 9 eV, the mean ε₂, smoothed by 0.1 eV, has peaks of 13 at 2.5 eV, 22 at 3.8 eV and 3.6 at 7.0 eV.", "Light of 589 nm lies above the direct gap, so the index there is the real part of a complex one, which we haven't tested and which can change fast with the wavelength. The mean index doesn't rise from 656 nm to 486, where it is 4.26 and 4.13, so it has no Abbe number.", "Sunlight (AM1.5G) offers 23.5 mA/cm² above the band gap of 1.67 eV, of which a film 500 nm thick on a mirror, with no reflection at its front, absorbs 19.2 by direct transitions. With only the radiative loss of a perfect absorber with that gap, a film's efficiency would be 24.0%.", "Spin–orbit coupling, which is left out, narrows the least direct gap by 0.21 eV, and may move the onsets by as much. The absorption at 589 nm could then be much stronger. A solar cell's efficiency could be far from this one.", "The remaining notes are on the crystal's structure and ground state.", "The ground state's band edges weren't searched for again with spin–orbit coupling, so its gap with that may be too wide."]}, "run_times": {"this_property": ["HSE06 single point with band energies (20 atoms, 3×3×3 k-mesh, bands at 3 k-points): 73 s on 16 vCPUs (AMD EPYC).", "r²SCAN+rVV10 single point with independent-particle optics (20 atoms, 3×3×3 k-mesh, 252 bands, k·p interpolation between the k-points): 2.1 min on 4 vCPUs (AMD EPYC).", "r²SCAN+rVV10 single point with independent-particle optics (20 atoms, 3×3×3 k-mesh, 1 k-point for the optics, 42 empty bands): 58 s on 4 vCPUs (AMD EPYC).", "Together these used 32 vCPU-minutes."]}}